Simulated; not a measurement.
{"formula": "PdAg8", "space_group": "I4/mmm", "property": "relaxed structure and formation energy", "method": {"name": "r²SCAN", "program": "dft", "known_error": "On alloys and other crystals with few anions or none in our tests, it missed measured formation enthalpies by 0.05 eV per atom and volumes by 1.5% on average. Its competing phases and elements may have used any of our builds. Put on one zero, their energies agreed within 0.13 meV per atom in nine of ten, but about one magnetic run in fifty ended in another state."}, "notes": ["A learned potential took the relaxation's first steps, and DFT finished it. No distortion of lower symmetry was looked for, except any that an order of spins or orbitals brings, so the crystal may be unstable against one.", "The hull is built from a list of measured and predicted phases of these elements, in the same method. Most of those were relaxed by a learned potential and then loosely by DFT, which in a few left the potential's cell as it was.", "In our tests the cohesive energies of 22 transition metals missed by 0.4 eV per atom on average, and a compound carries its elements' errors in proportion.", "The states at the Fermi level are averaged over about 0.1 eV.", "A label such as Ag1 counts that element's sites, in the structure's order.", "The formation energy is relative to fcc Pd (ferromagnetic in r²SCAN, unlike the real metal; the moments lower that metal by about 10 meV per Pd atom) and fcc Ag.", "Our list of phases has no other structure of this formula, so none was compared."], "values": {"formation_energy_eV_per_atom": -0.033, "energy_above_hull_meV_per_atom": 2, "cohesive_energy_eV_per_atom": 3.04, "band_gap_eV": 0.0, "states_at_fermi_level_per_eV_per_atom": 0.24, "unenhanced_sommerfeld_coefficient_mJ_per_K2_per_mol_of_atoms": 0.57, "density_g_per_cm3": 10.54, "volume_Å3_per_atom": 16.96, "magnetic_order": "none", "dimensions_of_bonding": 3, "is_polar": false, "nearest_neighbours_Å": {"Ag–Ag": 2.86, "Pd–Ag": 2.87}, "neighbours": {"Pd": "12 Ag at 2.87 Å [cuboctahedron]", "Ag1": "10 Ag at 2.86 to 2.91 Å and 2 Pd at 2.87 Å [cuboctahedron]", "Ag2": "1 Pd at 2.87 Å and 11 Ag (4 at 2.87, 6 at 2.90 and 1 at 2.92 Å) [cuboctahedron]"}, "lowest_mixture_of_other_formulas": [{"formula": "PdAg7", "space_group": "Fm-3m", "share_of_atoms": 0.889, "formation_energy_eV_per_atom": -0.039, "structure_is_from": "Alexandria"}, {"formula": "Ag", "share_of_atoms": 0.111}], "energy_above_that_mixture_meV_per_atom": 2}, "structure": {"cell": {"a": 8.666, "c": 4.066}, "sites": [["Pd", "2a", 0, 0, 0], ["Ag", "8h", 0.3349, 0.3349, 0], ["Ag", "8i", 0.3317, 0, 0]], "relaxed_in": "r²SCAN", "before_relaxation": {"source": "a calculated one from the Alexandria database", "space_group": "I4/mmm", "cell": {"a": 8.733, "c": 4.148}, "sites": [["Pd", "2a", 0, 0, 0], ["Ag", "8h", 0.335, 0.335, 0], ["Ag", "8i", 0.3315, 0, 0]]}}, "notes_on_the_results": {"notes": ["The relaxed crystal is itself among the listed phases, one from Alexandria.", "No lower state came from starting with parallel spins."]}, "run_times": {"relaxation_and_ground_state": ["The learned potential PET-MAD, first guess at the structure, which DFT may not use (9 atoms): 14 s on 4 vCPUs (AMD EPYC).", "r²SCAN single point, 5 runs (9 atoms): from 9 s (81 k-points, spin-polarised) to 25 s (648 k-points) on 4 vCPUs (AMD EPYC), summing to 73 s.", "r²SCAN relaxation (9 atoms, 320 k-points, 5 steps): 9 s on 16 vCPUs (AMD EPYC).", "r²SCAN single point with band energies (9 atoms, 320 k-points, bands at 150 k-points): 6 s on 16 vCPUs (AMD EPYC).", "Together these used 9.8 vCPU-minutes."]}}